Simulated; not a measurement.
{"formula": "Ce4C2Br5", "space_group": "Immm", "property": "electric field gradients and quadrupole couplings", "method": {"name": "r²SCAN+rVV10", "program": "dft", "known_error": "In our tests on 74 crystals, none a known magnet or with a U, 83 quadrupole couplings lay typically 10% from the measured ones, but small ones can be far off, and in four salts with nearly degenerate d orbitals Fe's Mössbauer splittings were mostly 1.6 to 3 times too large."}, "notes": ["The gradients are for atoms at rest. Vzz is the tensor's principal value of largest size. A coupling is the size of eQVzz/h, for the isotope's tabulated quadrupole moment Q (Stone, IAEA, INDC(NDS)-0833, 2021). A site's number counts its element's sites in the structure's order.", "Spin–orbit coupling is left out, which can move the gradients at and beside Ce. In our tests it moved some heavy elements' by next to nothing, and Bi's in Bi₂Se₃ by over half.", "The gradients are those of the magnetic state, whose order, uneven filling of the orbitals or slight distortion can give a site a gradient or an asymmetry that the structure's symmetry forbids. Where it makes a site's atoms differ, the largest is given. An NQR line leaves out the hyperfine field of that order, which would split it.", "The remaining notes are on the crystal's structure and ground state.", "r²SCAN leaves the 4f electron of trivalent Ce at the Fermi level, which can make an insulator a metal. A partly filled 4f shell has several states in r²SCAN, and a calculation can end in one that is up to 0.1 eV per atom above the lowest.", "Without a U, r²SCAN+rVV10 can turn an insulating oxide or halide with moments into a metal.", "r²SCAN+rVV10 can give a metal moments that are too large, or that the real one lacks, and can choose the wrong order."], "caution": "Some of these results are doubtful; see the notes after them.", "values": {"sites": {"Ce1": {"Vzz_1e21_V_per_m2": null}, "Ce2": {"Vzz_1e21_V_per_m2": null}, "C": {"Vzz_1e21_V_per_m2": -1.99, "asymmetry": 0.13}, "Br1": {"Vzz_1e21_V_per_m2": -13.0, "asymmetry": 0.43, "Vzz_axis": "along c", "isotope": "79Br", "quadrupole_coupling_size_MHz": 96.8, "highest_NQR_line_MHz": 49.9}, "Br2": {"Vzz_1e21_V_per_m2": 5.46, "asymmetry": 0.4, "Vzz_axis": "at 54° to its shortest bond (to Ce)", "isotope": "79Br", "quadrupole_coupling_size_MHz": 40.7, "highest_NQR_line_MHz": 20.9}}}, "structure": {"cell": {"a": 3.927, "b": 8.184, "c": 17.933}, "sites": [["Ce", "4g", 0, 0.2972, 0], ["Ce", "4i", 0, 0, 0.3327], ["C", "4i", 0, 0, 0.4603], ["Br", "2b", 0, 0.5, 0.5], ["Br", "8l", 0, 0.2181, 0.1656]], "relaxed_in": "r²SCAN+rVV10", "starting_structure": "a calculated one from the Materials Project"}, "ground_state": {"method": "r²SCAN+rVV10", "program": "dft", "energy_above_hull_meV_per_atom": 0, "magnetic_order": "ferromagnetic", "kind_of_order_is_decided_in_this_method": false}, "notes_on_the_results": {"notes": ["In 10²¹ V/m², Vzz comes out as +1.53 (asymmetry 0.98) at Ce1 and +6.83 (asymmetry 0.51) at Ce2. That isn't given as a value, since the f shell may be partly filled, and this calculation can't be relied on for which of its orbitals are filled.", "By Löwdin's projections, Br1's p orbital along the axis of Vzz holds 1.89 electrons, and the two across it 1.75 each on average; Br2's p orbital along the axis of Vzz holds 1.75 electrons, and the two across it 1.80 each on average. These counts move charge from anions to cations, so they compare only between sites with like neighbours, and to about 0.03 electron. In our tests an imbalance of under 0.2 electron followed the gradient poorly.", "At C, a coarser mesh of k-points may change the gradient by up to a quarter, or by 0.04 × 10²¹ V/m² where it is small.", "Where the asymmetry is near 1, Vzz's sign and axis say little.", "The remaining notes are on the crystal's structure and ground state.", "One compound that might be among its lowest competing phases, Ce₁₂C₆Br₁₇ (structure by analogy, space group C2/c, with 70 atoms in its primitive cell), went uncalculated, so the energy above the hull may be too low.", "The magnetic order is undecided, since the lowest states are too close to rank with confidence."]}, "run_times": {"this_property": ["r²SCAN+rVV10 single point with electric field gradients, with its SCF unconverged, 2 runs (22 atoms, spin-polarised): 20 min (180 k-points) and 26 min (336 k-points) on 16 vCPUs (AMD EPYC).", "r²SCAN+rVV10 single point with electric field gradients, 2 runs (22 atoms, spin-polarised): 21 min (180 k-points) and 57 min (336 k-points) on 32 vCPUs.", "r²SCAN+rVV10 single point, with its SCF unconverged (22 atoms, 180 k-points, spin-polarised): 15 min on 16 vCPUs (AMD EPYC).", "r²SCAN+rVV10 single point (22 atoms, 180 k-points, spin-polarised): 69 min on 32 vCPUs (Intel Xeon).", "Together these used 95 vCPU-hours."]}}